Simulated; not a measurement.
{"formula": "MoO3", "space_group": "Pnma", "property": "band gap under pressure", "method": {"name": "r²SCAN, from cells of slightly less and more volume with the shape and atoms relaxed, at 0 K", "program": "dft", "known_error": "In our tests of r²SCAN on nine mostly stiff crystals without moments, the gap's dE/d ln V was on average 1.0 eV from the measured one and its dE/dP 7 meV per GPa, though a soft crystal's error per GPa can be many times that."}, "notes": ["The remaining notes are on the crystal's structure and ground state.", "A crystal with this formula and space group has been made, but this one began from another, predicted structure, and needn't have the same arrangement of atoms.", "The gap in r²SCAN is typically 20 to 30% too narrow, by our tests."], "caution": "Some of these results are doubtful; see the notes after them.", "structure": {"cell": {"a": 7.186, "b": 5.565, "c": 5.523}, "sites": [["Mo", "4c", 0.2592, 0.25, 0.167], ["O", "4c", 0.4968, 0.25, 0.3115], ["O", "8d", 0.2151, 0.5078, 0.4743]], "relaxed_in": "r²SCAN", "starting_structure": "a guess, made by putting other elements into another crystal's structure, and relaxing or resizing it with learned potentials"}, "values": {"gap_slope_with_pressure_meV_per_GPa": 57.9, "gap_slope_with_log_volume_eV": -2.3, "least_direct_gap_slope_with_log_volume_eV": -2.3, "hydrostatic_bulk_modulus_GPa": 39.7}, "ground_state": {"method": "r²SCAN", "program": "dft", "energy_above_hull_meV_per_atom": 0, "band_gap_eV": 2.09, "magnetic_order": "none"}, "notes_on_the_results": {"notes": ["With 2% less and more volume (steps of 0.02 in ln V), and the shape and atoms relaxed, the pressure changes by +0.85 and −0.74 GPa, which is a bulk modulus of 39.7 GPa. Each 1% of volume changes a by 0.26%, b by 0.21% and c by 0.53%.", "The r²SCAN gap changes by +48 meV when squeezed and by −44 meV when stretched, so dE/d ln V is −2.30 eV and dE/dP is 57.9 meV per GPa.", "The gap stays direct, so the least direct gap has nearly the same slope.", "Its elastic constants didn't settle whether the structure is mechanically stable, and these results are for it with its symmetry kept."]}, "run_times": {"this_property": ["r²SCAN relaxation in a fixed cell, 8 runs (16 atoms, 200 k-points): from 8 s (1 step) to 18 s (6 steps) on 16 vCPUs (AMD EPYC), summing to 1.9 min.", "r²SCAN single point with band energies, 3 runs (16 atoms, bands at 42 k-points): from 15 s to 17 s (both of those: 48 k-points) on 4 vCPUs (AMD EPYC), summing to 47 s.", "Together these used 33 vCPU-minutes."]}}